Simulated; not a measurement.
{"formula": "Hg2Ni2SF6", "space_group": "Fd-3m", "property": "magnetic ordering temperature, exchange couplings and magnons", "method": {"name": "r²SCAN+U (U = 2.4 eV on Ni) fit to collinear orders' energies, with a classical Monte Carlo", "program": "The DFT code and UppASD 6.0.2", "known_error": "On oxides and fluorides with a U it was mostly too low, and came within a quarter of the measured ordering temperature for 7 of 9 in our first test but only 1 of 11 in a second, where it gave 0.1 to 2 times the measured one, and it was far too high for a ferromagnetic iodide."}, "notes": ["These values belong to the calculated collinear order, which may well not be the real one, and another order would have others.", "The couplings are from the energies of collinear orders, with the relaxed crystal held. 10 runs were made, in cells of up to 44 atoms. The k-meshes have 25 to 27 points.", "The Curie–Weiss temperature is much rougher than an ordering temperature, and can have the wrong sign where couplings compete.", "A coupling's neighbours are the number of such pairs that an atom of its first site has, on average.", "With the same couplings, quantum spins S would have mean-field and Curie–Weiss temperatures (S + 1)/S times as large as these classical ones.", "With a U the couplings and magnons may still be too strong. Classical spins order too low, which can hide that in the temperature.", "The values leave out spin–orbit coupling.", "The remaining notes are on the crystal's structure and ground state.", "In our tests on five chlorides and bromides, the gap in r²SCAN with a U was up to 1.5 eV too narrow. We have tested no fluoride, whose gap may be several eV too narrow.", "r²SCAN+U can choose the wrong magnetic order, or give one to a crystal that really has none."], "caution": "Some of these results are doubtful; see the notes after them.", "values": {"neel_temperature_K": 2.8, "mean_field_temperature_K": 29, "curie_weiss_temperature_K": -86, "model_keeps_the_order": true, "magnon_bandwidth_meV": 14, "mean_spins_with_what_they_induce_μB": {"Ni": 2.0}, "chief_couplings": [{"pair": "Ni–Ni", "distance_Å": 3.79, "neighbours": 6, "spins": "67% opposed", "J_meV": -3.6}, {"pair": "Ni–Ni", "distance_Å": 6.57, "neighbours": 12, "spins": "67% opposed", "J_meV": -0.06}, {"pair": "Ni–Ni", "distance_Å": 7.59, "neighbours": 6, "spins": "parallel", "J_meV": 0.01}, {"pair": "Ni–Ni", "distance_Å": 7.59, "neighbours": 6, "spins": "parallel", "J_meV": 0.0}]}, "structure": {"origin_choice": 2, "cell": {"a": 10.731}, "sites": [["Hg", "16c", 0, 0, 0], ["Ni", "16d", 0.5, 0.5, 0.5], ["S", "8a", 0.125, 0.125, 0.125], ["F", "48f", 0.4309, 0.125, 0.125]], "relaxed_in": "r²SCAN+U (U = 2.4 eV on Ni)", "starting_structure": "a calculated one from the Materials Project"}, "ground_state": {"method": "r²SCAN+U", "program": "dft", "energy_above_hull_meV_per_atom": 0, "magnetic_order": "antiferromagnetic"}, "notes_on_the_results": {"notes": ["They are fitted to E = −Σ J e·e over pairs of unit vectors, so a positive J favours parallel spins. There are 4 couplings, out to 7.6 Å, which take in those of longer bonds. The fit misses the energies by 0.00 meV per spin, where those energies span 15 meV per spin.", "All of one atom's couplings add up to: Ni +7.49 meV. In such a sum each counts as positive where it favours this order. In the model, parallel spins lie 15 meV per spin above this order, with the structure held.", "In the model this order is stable against every small turn, so no spiral, canting or other order lies lower.", "Couplings that oppose this order cancel 50% of those that favour it. The Monte Carlo's figure is sensitive to errors in that share.", "The magnons are from linear spin-wave theory without anisotropy, and a softer mode lies below the long waves, so no speed is given for them."]}, "run_times": {"this_property": ["r²SCAN+U single point, 3 runs (22 atoms, 3×3×3 k-mesh, spin-polarised): 11 to 17 s each on 4 vCPUs (AMD EPYC), summing to 44 s.", "r²SCAN+U single point, 7 runs (44 atoms, spin-polarised): from 15 s to 30 s (both of those: 25 k-points) on 16 vCPUs (AMD EPYC), summing to 2.5 min.", "UppASD, classical Heisenberg Monte Carlo temperature scan with the model's ground state and spin waves (4 spins and 60 couplings per cell, supercells of some thousands of spins): 20 s on 16 vCPUs (AMD EPYC).", "Together these used 48 vCPU-minutes."]}}